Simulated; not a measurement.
{"formula": "In12Sn3Sb", "space_group": "P4/mmm", "property": "Mössbauer parameters", "of": {"nucleus": "121Sb"}, "method": {"name": "r²SCAN", "program": "dft", "known_error": "In our tests its isomer shifts missed 16 measured ones by 0.5 mm/s on average, and its quadrupole couplings missed 83 measured ones of various elements, three of them Sb's, by 10% in the median."}, "notes": ["The parameters are for atoms at rest. Velocities are for the γ ray of 37.13 keV. The coupling is eQVzz, for the ground level's tabulated quadrupole moment Q of −543 mb (Stone, IAEA, INDC(NDS)-0833, 2021).", "The isomer shift is against InSb, from the density at the nucleus by a straight line that is fitted to the measured shifts of 16 sites. In our tests that line put InSb itself at +0.47 mm/s, and not at zero. How well it ranks similar crystals hasn't been tested.", "Spin–orbit coupling is left out, which can move the gradients at and beside In, Sn and Sb. In our tests it moved some heavy elements' by next to nothing, and Bi's in Bi₂Se₃ by over half.", "The remaining notes are on the crystal's structure and ground state.", "r²SCAN puts grey tin, the reference for Sn, about 0.1 eV per atom too far below white tin, the metal (against the real difference in Mehl et al., arXiv:2010.07168). So a metal's formation energy can be about 0.1 eV too high for each Sn atom, as our fit to measured intermetallics also finds, with a wide scatter. That changes its energy above the hull only where elemental Sn is a competing phase."], "caution": "Some of these results are doubtful; see the notes after them.", "values": {"sites": {"Sb": {"isomer_shift_mm_per_s": -2.76, "quadrupole_coupling_mm_per_s": -0.37}}}, "structure": {"cell": {"a": 4.437, "c": 21.874}, "sites": [["In", "1a", 0, 0, 0], ["In", "1b", 0, 0, 0.5], ["In", "2g", 0, 0, 0.2382], ["In", "4i", 0, 0.5, 0.1227], ["In", "4i", 0, 0.5, 0.3723], ["Sn", "1c", 0.5, 0.5, 0], ["Sn", "2h", 0.5, 0.5, 0.2567], ["Sb", "1d", 0.5, 0.5, 0.5]], "relaxed_in": "r²SCAN", "starting_structure": "a calculated one from the Alexandria database"}, "ground_state": {"method": "r²SCAN", "program": "dft", "energy_above_hull_meV_per_atom": 88, "magnetic_order": "none"}, "notes_on_the_results": {"notes": ["At Sb, a coarser mesh of k-points changes the quadrupole coupling by 0.13 mm/s.", "So its gradient, in 10²¹ V/m², isn't given as a value: Vzz = +0.85 along c and η = 0.", "By Löwdin's projections, Sb's valence shell holds 1.70 s and 3.17 p electrons, of which the p orbital along the axis of Vzz holds 1.05 electrons, and the two across it 1.06 each on average. These counts move charge from anions to cations, so they compare only between sites with like neighbours, and to about 0.03 electron. In our tests an imbalance of under 0.2 electron followed the gradient poorly. In a few test crystals an s electron was worth about −19 mm/s of shift, and a p electron +1.", "The remaining notes are on the crystal's structure and ground state.", "The crystal's relaxation moved far from the starting structure."]}, "run_times": {"this_property": ["r²SCAN single point with electric field gradients, 2 runs (16 atoms): 12 s (400 k-points) and 19 s (256 k-points) on 16 vCPUs.", "r²SCAN single point (16 atoms, 512 k-points): 35 s on 16 vCPUs (Intel Xeon).", "Together these used 18 vCPU-minutes."]}}